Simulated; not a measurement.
{"formula": "SiH2SeS", "space_group": "P1", "property": "effective masses", "method": {"name": "r²SCAN+rVV10 without spin–orbit coupling or phonons, as the bare bands' conductivity masses, averaged over each edge's carriers at 300 K", "program": "The DFT code and BoltzTraP2 26.3.1", "known_error": "In our tests against HSE06 with spin–orbit coupling, r²SCAN's mean masses were 8% off for the electrons of 12 semiconductors and 13% off for the holes of nine, which were mostly too light."}, "notes": ["The layers lie in the ab plane.", "A carrier's mass is the harmonic mean over directions.", "The distance to the next band is the least at one k-point, among the states within 0.1 eV of the edge.", "Values are capped at 50 mₑ. A heavier mass is only rough, and the interpolation's noise can make it far too light.", "Coordinates of k are in the reciprocal axes of the conventional cell."], "caution": "The crystal's structure or ground state is in some doubt; see the notes after the results.", "values": {"electron_mass_mₑ": 0.42, "electron_masses_by_direction_mₑ": {"along a": 0.25, "along b": 0.33, "normal to the ab plane": 45}, "electron_mass_within_layers_mₑ": 0.28, "electron_density_of_states_mass_mₑ": 1.0, "effective_density_of_conduction_states_at_300_K_per_cm3": 2.7e+19, "conduction_bottom_at": "zone-boundary point k = (0, 0, 0.5)", "distance_to_the_next_conduction_band_eV": 0.54, "hole_mass_mₑ": 0.66, "hole_masses_by_direction_mₑ": {"along a": 0.26, "at 2° from b": 1.4, "normal to the ab plane": "over 50"}, "hole_mass_within_layers_mₑ": 0.44, "hole_density_of_states_mass_mₑ": 2.2, "effective_density_of_valence_states_at_300_K_per_cm3": 8.4e+19, "valence_top_at": "zone-boundary point k = (0, 0.5, 0)", "distance_to_the_next_valence_band_eV": 2.54}, "structure": {"cell": {"a": 3.413, "b": 3.513, "c": 7.951, "alpha": 102.58, "beta": 102.25, "gamma": 90.76}, "sites": [["Si", "1a", 0, 0, 0], ["H", "1a", 0.6777, 0.2089, 0.5333], ["H", "1a", 0.8066, 0.325, 0.4954], ["Se", "1a", 0.0987, 0.5962, 0.1927], ["S", "1a", 0.4118, 0.9107, 0.8238]], "relaxed_in": "r²SCAN+rVV10", "starting_structure": "a calculated one from the Alexandria database"}, "ground_state": {"method": "r²SCAN+rVV10", "program": "dft", "energy_above_hull_meV_per_atom": 57, "magnetic_order": "none"}, "notes_on_the_results": {"notes": ["Holes, whose edge lies at the zone-boundary point k = (0, 0.5, 0): 0.26 mₑ along a, 1.37 at 2° from b and 15000 normal to the ab plane, with a harmonic mean of 0.66. Within the layers the mass runs from 0.26 mₑ along a to 1.37 at 2° from b, with a harmonic mean of 0.44. Their density-of-states mass, with all bands and valleys, is 2.24 mₑ. At the edge's own wavevector, the next band lies 2.82 eV lower. Among the states within 0.1 eV of the edge, that vertical distance falls to about 2.54 eV.", "The remaining notes are on the crystal's structure and ground state.", "At its size, the gap in r²SCAN+rVV10 is typically 20 to 40% too narrow, by our tests, and can be under half the real one."]}, "run_times": {"this_property": ["r²SCAN+rVV10 single point with band energies, 4 runs (5 atoms, 120 k-points): from 5 s (bands at 320 k-points) to 9 s (bands at 302 k-points) on 16 vCPUs, summing to 29 s.", "r²SCAN+rVV10 single point with band energies, 2 runs (5 atoms, 120 k-points): 6 s (bands at 1 k-point) and 12 s (bands at 202 k-points) on 4 vCPUs (Intel Xeon).", "BoltzTraP2, band interpolation and Boltzmann transport (5 atoms, 2 bands, 768 irreducible k-points): 26 s on 4 vCPUs (AMD EPYC).", "Together these used 11 vCPU-minutes."]}}